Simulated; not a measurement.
{"formula": "RbSrGe2", "space_group": "Cmcm", "property": "band gap", "method": {"name": "HSE06, without phonons or spin–orbit coupling", "program": "dft", "known_error": "In our tests HSE06 closed several narrow gaps, of up to 0.3 eV, and an optical one of 0.75 eV. A zero can also be false where the real crystal has a lower symmetry."}, "values": {"band_gap_eV": 0.0}, "structure": {"cell": {"a": 4.768, "b": 15.944, "c": 7.026}, "sites": [["Rb", "4c", 0, 0.2245, 0.25], ["Sr", "4c", 0, 0.9525, 0.25], ["Ge", "8f", 0, 0.4258, 0.5696]], "relaxed_in": "r²SCAN", "starting_structure": "a guess, made by putting other elements into another crystal's structure, and relaxing or resizing it with learned potentials"}, "ground_state": {"method": "r²SCAN", "program": "dft", "energy_above_hull_meV_per_atom": 41, "band_gap_eV": 0.0, "magnetic_order": "none"}, "run_times": {"this_property": ["HSE06 single point with band energies (8 atoms, 72 k-points, bands at 6 k-points): 17 s on 16 vCPUs (AMD EPYC)."]}}